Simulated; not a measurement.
{"formula": "C14H14CdN4S2", "space_group": "P2_1/c", "property": "refractive index and optical absorption", "method": {"name": "r²SCAN+rVV10 by independent particles, moved to HSE06's gap, without excitons, local fields, phonons or spin–orbit coupling", "program": "dft", "known_error": "In our tests on 54 crystals with direct gaps over 1.2 eV, it missed the refractive index measured below the gap by 3% on average, while Abbe numbers were about a quarter too high, and absorption near the edge was often only half the measured."}, "notes": ["Local fields would lower the index and the absorption most for light polarised perpendicular to its chains.", "Coordinates of k are in the reciprocal axes of the conventional cell.", "The remaining notes are on the crystal's structure and ground state.", "The gap in r²SCAN+rVV10 is typically 20 to 30% too narrow, by our tests."], "values": {"refractive_index_at_long_wavelengths": 1.79, "electronic_permittivity": 3.2, "refractive_index_at_589_nm": 1.83, "refractive_index_at_589_nm_by_polarisation": {"at 7° from c": 1.68, "along b": 1.74, "nearly perpendicular to the bc plane": 2.05}, "birefringence_at_long_wavelengths": 0.338, "birefringence_at_589_nm": 0.37, "abbe_number": 25, "onset_of_direct_absorption_at_1_per_μm_eV": 4.51, "onset_above_band_gap_eV": 0.02, "onset_of_direct_absorption_at_10_per_μm_eV": 5.31, "direct_absorption_at_589_nm_per_μm": 0, "efficiency_of_an_ideal_solar_cell_0.5_μm_thick_by_direct_absorption_percent": 0.0}, "structure": {"cell": {"a": 5.779, "b": 17.145, "c": 8.402, "beta": 109.51}, "sites": [["Cd", "2a", 0, 0, 0], ["C", "4e", 0.0913, 0.1249, 0.2981], ["C", "4e", 0.2051, 0.1774, 0.425], ["C", "4e", 0.458, 0.1733, 0.5067], ["C", "4e", 0.4559, 0.0634, 0.328], ["C", "4e", 0.4524, 0.0915, 0.9075], ["C", "4e", 0.4171, 0.6137, 0.0436], ["C", "4e", 0.4105, 0.73, 0.8584], ["N", "4e", 0.2135, 0.0689, 0.2481], ["N", "4e", 0.3368, 0.5778, 0.5348], ["H", "4e", 0.0978, 0.2223, 0.4587], ["H", "4e", 0.1045, 0.6273, 0.2692], ["H", "4e", 0.2205, 0.6065, 0.9841], ["H", "4e", 0.3591, 0.7022, 0.7342], ["H", "4e", 0.2409, 0.7503, 0.376], ["H", "4e", 0.4752, 0.2195, 0.1417], ["H", "4e", 0.4492, 0.5174, 0.2137], ["S", "4e", 0.1617, 0.112, 0.8261]], "relaxed_in": "r²SCAN+rVV10", "starting_structure": "a measured one from the Crystallography Open Database"}, "ground_state": {"method": "r²SCAN+rVV10", "program": "dft", "energy_above_hull_meV_per_atom": 207, "magnetic_order": "none"}, "notes_on_the_results": {"notes": ["Every transition is moved up by 0.85 eV, which makes the least direct gap 4.50 eV, as in HSE06. That is also its band gap, to within 0.02 eV.", "The transition across r²SCAN+rVV10's least direct gap, at a point near k = (0.55, 0, −0.26), is weak: its Kane energy 2|p|²/m is 0.16 eV, as a mean over polarisations. The first transition at that point whose mean Kane energy is 1 eV or more lies 0.96 eV higher.", "Some polarisation reaches 1 per μm at 4.50 eV, and at 4.64 eV all of them do, a spread of 0.14 eV. The first polarisation lies at 18° from c and the last at 42° from a, 86° apart.", "Up to 12 eV, the mean ε₂, smoothed by 0.1 eV, has peaks of 8.5 at 6.3 eV and 2.1 at 7.6 eV.", "The onsets share the error of HSE06's gap. In our tests on crystals other than halides to which it gave 4 to 6 eV, HSE06 missed 14 measured band gaps by 0.4 eV on average, nearly always too narrow, and 28 edges of absorption by as much, either way.", "The remaining notes are on the crystal's structure and ground state.", "Its volume ends 8% smaller than in the measured structure from which it began. The calculation leaves out thermal and zero-point expansion."]}, "run_times": {"this_property": ["HSE06 single point with band energies (70 atoms, 10 k-points, bands at 9 k-points): 42 s on 32 vCPUs (AMD EPYC).", "r²SCAN+rVV10 single point with independent-particle optics (70 atoms, 24 k-points, 12-point k-mesh for the optics, 303 bands, k·p interpolation between the k-points): 63 s on 16 vCPUs (AMD EPYC).", "r²SCAN+rVV10 single point with independent-particle optics (70 atoms, 24 k-points, 1 k-point for the optics, 110 empty bands): 44 s on 16 vCPUs (Intel Xeon).", "Together these used 51 vCPU-minutes."]}}